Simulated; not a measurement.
{"formula": "BaMnGaF7", "space_group": "C2/c", "property": "infrared spectrum", "method": {"name": "r²SCAN+U (U = 1.7 eV on Mn), from the harmonic vibrations at Γ and the Born charges, with those charges from Berry phases, and with the electronic permittivity in HSE06", "program": "dft", "known_error": "In our tests of r²SCAN on 200 measured infrared and Raman lines of 41 crystals, half of the frequencies were within 1.6% and nine in ten within 7%, soft ones worst, but no intensity was compared with a measurement; none of those tests was on a magnet."}, "notes": ["In our tests HSE06's electronic permittivity was 5% below the measured one in MnO, and 7 to 25% below PBEsol+U's in four oxides.", "By symmetry, the optical modes are 28Ag + 29Bg, seen in Raman spectra alone; and 30Au + 30Bu, seen in infrared spectra alone.", "Only a few kinds of bond are examined in naming a mode's motion, so it may also stretch others.", "The lines are at their harmonic, transverse frequencies. Stability away from Γ wasn't calculated. Intensities are areas, averaged over directions and for a mole of the formula as it's written. A relative one has the largest as 100, and is null where symmetry forbids the line. Brackets give the direction of the field that is absorbed. Only the main shares of the kinetic energy are given.", "The remaining notes are on the crystal's structure and ground state.", "In our tests on five chlorides and bromides, the gap in r²SCAN with a U was up to 1.5 eV too narrow. We have tested no fluoride, whose gap may be several eV too narrow.", "r²SCAN+U can choose the wrong magnetic order, or give one to a crystal that really has none."], "caution": "Some of these results are doubtful; see the notes after them.", "values": {"infrared_active_lines": 60, "strongest_line_cm-1": 516, "its_intensity_km_per_mol": 192, "total_intensity_km_per_mol": 2345, "highest_polar_longitudinal_frequency_cm-1": 567, "lines": [{"frequency_cm-1": 34, "symmetry": "Bu (⊥ b)", "relative_intensity": 12, "raman_active": false, "kinetic_energy": "F 50%, Ba 22%, Ga 16%"}, {"frequency_cm-1": 45, "symmetry": "Au (∥ b)", "relative_intensity": 2, "raman_active": false, "kinetic_energy": "Ba 38%, F 38%"}, {"frequency_cm-1": 53, "symmetry": "Bg", "relative_intensity": null, "raman_active": true, "kinetic_energy": "Ba 45%, Mn 27%, F 20%"}, {"frequency_cm-1": 54, "symmetry": "Ag", "relative_intensity": null, "raman_active": true, "kinetic_energy": "Ba 47%, F 26%"}, {"frequency_cm-1": 60, "symmetry": "Ag", "relative_intensity": null, "raman_active": true, "kinetic_energy": "F 52%, Ba 46%"}, {"frequency_cm-1": 61, "symmetry": "Bg", "relative_intensity": null, "raman_active": true, "kinetic_energy": "F 68%, Ba 19%"}, {"frequency_cm-1": 65, "symmetry": "Bu (⊥ b)", "relative_intensity": 13, "raman_active": false, "kinetic_energy": "F 47%, Ba 37%"}, {"frequency_cm-1": 71, "symmetry": "Au (∥ b)", "relative_intensity": 2, "raman_active": false, "kinetic_energy": "F 62%, Ba 27%"}, {"frequency_cm-1": 73, "symmetry": "Bg", "relative_intensity": null, "raman_active": true, "kinetic_energy": "Ba 62%, F 26%"}, {"frequency_cm-1": 75, "symmetry": "Bu (⊥ b)", "relative_intensity": 8, "raman_active": false, "kinetic_energy": "Mn 44%, F 30%, Ba 23%"}, {"frequency_cm-1": 78, "symmetry": "Ag", "relative_intensity": null, "raman_active": true, "kinetic_energy": "Ba 74%, F 17%"}, {"frequency_cm-1": 81, "symmetry": "Au (∥ b)", "relative_intensity": 3, "raman_active": false, "kinetic_energy": "Ba 52%, F 32%"}, {"frequency_cm-1": 83, "symmetry": "Bg", "relative_intensity": null, "raman_active": true, "kinetic_energy": "Ba 77%, F 17%"}, {"frequency_cm-1": 90, "symmetry": "Bu (⊥ b)", "relative_intensity": 21, "raman_active": false, "kinetic_energy": "F 51%, Ba 37%"}, {"frequency_cm-1": 93, "symmetry": "Ag", "relative_intensity": null, "raman_active": true, "kinetic_energy": "Ba 43%, F 39%, Ga 18%"}, {"frequency_cm-1": 94, "symmetry": "Au (∥ b)", "relative_intensity": 15, "raman_active": false, "kinetic_energy": "Ba 62%, F 20%"}, {"frequency_cm-1": 97, "symmetry": "Bg", "relative_intensity": null, "raman_active": true, "kinetic_energy": "F 35%, Mn 26%, Ba 21%"}, {"frequency_cm-1": 100, "symmetry": "Ag", "relative_intensity": null, "raman_active": true, "kinetic_energy": "F 40%, Ba 34%"}, {"frequency_cm-1": 106, "symmetry": "Bu (⊥ b)", "relative_intensity": 31, "raman_active": false, "kinetic_energy": "F 61%, Ba 22%"}, {"frequency_cm-1": 106, "symmetry": "Bu (⊥ b)", "relative_intensity": 5, "raman_active": false, "kinetic_energy": "Mn 53%, F 31%"}, {"frequency_cm-1": 107, "symmetry": "Bg", "relative_intensity": null, "raman_active": true, "kinetic_energy": "F 73%, Ga 16%"}, {"frequency_cm-1": 116, "symmetry": "Au (∥ b)", "relative_intensity": 3, "raman_active": false, "kinetic_energy": "F 47%, Ba 32%"}, {"frequency_cm-1": 116, "symmetry": "Bg", "relative_intensity": null, "raman_active": true, "kinetic_energy": "F 69%, Ga 17%"}, {"frequency_cm-1": 117, "symmetry": "Au (∥ b)", "relative_intensity": 0, "raman_active": false, "kinetic_energy": "F 60%, Mn 33%"}, {"frequency_cm-1": 123, "symmetry": "Ag", "relative_intensity": null, "raman_active": true, "kinetic_energy": "F 67%, Ga 18%"}, {"frequency_cm-1": 124, "symmetry": "Bu (⊥ b)", "relative_intensity": 53, "raman_active": false, "kinetic_energy": "Ba 49%, F 42%"}, {"frequency_cm-1": 131, "symmetry": "Au (∥ b)", "relative_intensity": 9, "raman_active": false, "kinetic_energy": "F 50%, Ga 23%, Mn 16%"}, {"frequency_cm-1": 133, "symmetry": "Bg", "relative_intensity": null, "raman_active": true, "kinetic_energy": "F 63%, Ba 24%"}, {"frequency_cm-1": 135, "symmetry": "Ag", "relative_intensity": null, "raman_active": true, "kinetic_energy": "F 77%"}, {"frequency_cm-1": 137, "symmetry": "Au (∥ b)", "relative_intensity": 35, "raman_active": false, "kinetic_energy": "Mn 46%, F 45%"}, {"frequency_cm-1": 138, "symmetry": "Bu (⊥ b)", "relative_intensity": 0, "raman_active": false, "kinetic_energy": "F 64%, Mn 26%"}, {"frequency_cm-1": 143, "symmetry": "Ag", "relative_intensity": null, "raman_active": true, "kinetic_energy": "F 65%, Ga 22%"}, {"frequency_cm-1": 149, "symmetry": "Bg", "relative_intensity": null, "raman_active": true, "kinetic_energy": "F 67%"}, {"frequency_cm-1": 149, "symmetry": "Au (∥ b)", "relative_intensity": 0, "raman_active": false, "kinetic_energy": "F 63%"}, {"frequency_cm-1": 155, "symmetry": "Bu (⊥ b)", "relative_intensity": 12, "raman_active": false, "kinetic_energy": "F 64%, Mn 18%"}, {"frequency_cm-1": 157, "symmetry": "Au (∥ b)", "relative_intensity": 29, "raman_active": false, "kinetic_energy": "F 79%, Mn 16%"}, {"frequency_cm-1": 161, "symmetry": "Ag", "relative_intensity": null, "raman_active": true, "kinetic_energy": "F 86%"}, {"frequency_cm-1": 164, "symmetry": "Bg", "relative_intensity": null, "raman_active": true, "kinetic_energy": "F 78%, Ga 15%"}, {"frequency_cm-1": 168, "symmetry": "Bu (⊥ b)", "relative_intensity": 1, "raman_active": false, "kinetic_energy": "F 64%, Mn 22%"}, {"frequency_cm-1": 171, "symmetry": "Ag", "relative_intensity": null, "raman_active": true, "kinetic_energy": "F 55%, Mn 24%, Ga 17%"}, {"frequency_cm-1": 171, "symmetry": "Au (∥ b)", "relative_intensity": 6, "raman_active": false, "kinetic_energy": "F 63%"}, {"frequency_cm-1": 172, "symmetry": "Bg", "relative_intensity": null, "raman_active": true, "kinetic_energy": "F 54%, Mn 23%"}, {"frequency_cm-1": 172, "symmetry": "Ag", "relative_intensity": null, "raman_active": true, "kinetic_energy": "F 72%, Mn 17%"}, {"frequency_cm-1": 175, "symmetry": "Bu (⊥ b)", "relative_intensity": 36, "raman_active": false, "kinetic_energy": "F 58%, Mn 35%"}, {"frequency_cm-1": 178, "symmetry": "Au (∥ b)", "relative_intensity": 7, "raman_active": false, "kinetic_energy": "F 48%, Mn 47%"}, {"frequency_cm-1": 185, "symmetry": "Bu (⊥ b)", "relative_intensity": 7, "raman_active": false, "kinetic_energy": "F 66%, Mn 28%"}, {"frequency_cm-1": 190, "symmetry": "Bg", "relative_intensity": null, "raman_active": true, "kinetic_energy": "F 70%, Mn 19%"}, {"frequency_cm-1": 200, "symmetry": "Bu (⊥ b)", "relative_intensity": 6, "raman_active": false, "kinetic_energy": "F 87%"}, {"frequency_cm-1": 207, "symmetry": "Ag", "relative_intensity": null, "raman_active": true, "kinetic_energy": "F 91%"}, {"frequency_cm-1": 208, "symmetry": "Au (∥ b)", "relative_intensity": 2, "raman_active": false, "kinetic_energy": "F 89%"}, {"frequency_cm-1": 209, "symmetry": "Bg", "relative_intensity": null, "raman_active": true, "kinetic_energy": "F 87%"}, {"frequency_cm-1": 219, "symmetry": "Au (∥ b)", "relative_intensity": 47, "raman_active": false, "kinetic_energy": "F 62%, Mn 36%"}, {"frequency_cm-1": 219, "symmetry": "Ag", "relative_intensity": null, "raman_active": true, "kinetic_energy": "F 77%"}, {"frequency_cm-1": 219, "symmetry": "Bg", "relative_intensity": null, "raman_active": true, "kinetic_energy": "F 93%"}, {"frequency_cm-1": 221, "symmetry": "Bu (⊥ b)", "relative_intensity": 0, "raman_active": false, "kinetic_energy": "F 66%, Mn 22%"}, {"frequency_cm-1": 222, "symmetry": "Bg", "relative_intensity": null, "raman_active": true, "kinetic_energy": "F 76%, Mn 20%"}, {"frequency_cm-1": 225, "symmetry": "Bu (⊥ b)", "relative_intensity": 57, "raman_active": false, "kinetic_energy": "F 51%, Mn 43%"}, {"frequency_cm-1": 229, "symmetry": "Ag", "relative_intensity": null, "raman_active": true, "kinetic_energy": "F 95%"}, {"frequency_cm-1": 230, "symmetry": "Au (∥ b)", "relative_intensity": 0, "raman_active": false, "kinetic_energy": "F 55%, Mn 39%"}, {"frequency_cm-1": 241, "symmetry": "Bu (⊥ b)", "relative_intensity": 6, "raman_active": false, "kinetic_energy": "F 65%, Mn 24%"}, {"frequency_cm-1": 242, "symmetry": "Au (∥ b)", "relative_intensity": 6, "raman_active": false, "kinetic_energy": "F 81%"}, {"frequency_cm-1": 261, "symmetry": "Bu (⊥ b)", "relative_intensity": 14, "raman_active": false, "kinetic_energy": "F 90%"}, {"frequency_cm-1": 269, "symmetry": "Bg", "relative_intensity": null, "raman_active": true, "kinetic_energy": "F 86%"}, {"frequency_cm-1": 270, "symmetry": "Ag", "relative_intensity": null, "raman_active": true, "kinetic_energy": "F 94%"}, {"frequency_cm-1": 270, "symmetry": "Au (∥ b)", "relative_intensity": 60, "raman_active": false, "kinetic_energy": "F 63%, Ga 29%"}, {"frequency_cm-1": 277, "symmetry": "Bg", "relative_intensity": null, "raman_active": true, "kinetic_energy": "F 68%, Ga 28%"}, {"frequency_cm-1": 278, "symmetry": "Bu (⊥ b)", "relative_intensity": 27, "raman_active": false, "kinetic_energy": "F 70%, Ga 22%"}, {"frequency_cm-1": 278, "symmetry": "Ag", "relative_intensity": null, "raman_active": true, "kinetic_energy": "F 74%, Ga 25%"}, {"frequency_cm-1": 280, "symmetry": "Au (∥ b)", "relative_intensity": 37, "raman_active": false, "kinetic_energy": "F 81%"}, {"frequency_cm-1": 286, "symmetry": "Bu (⊥ b)", "relative_intensity": 14, "raman_active": false, "kinetic_energy": "F 81%, Ga 16%"}, {"frequency_cm-1": 288, "symmetry": "Bg", "relative_intensity": null, "raman_active": true, "kinetic_energy": "F 90%"}, {"frequency_cm-1": 296, "symmetry": "Bu (⊥ b)", "relative_intensity": 42, "raman_active": false, "kinetic_energy": "F 74%, Ga 16%"}, {"frequency_cm-1": 298, "symmetry": "Ag", "relative_intensity": null, "raman_active": true, "kinetic_energy": "F 95%"}, {"frequency_cm-1": 302, "symmetry": "Au (∥ b)", "relative_intensity": 2, "raman_active": false, "kinetic_energy": "F 93%"}, {"frequency_cm-1": 306, "symmetry": "Bg", "relative_intensity": null, "raman_active": true, "kinetic_energy": "F 92%"}, {"frequency_cm-1": 310, "symmetry": "Ag", "relative_intensity": null, "raman_active": true, "kinetic_energy": "F 96%"}, {"frequency_cm-1": 311, "symmetry": "Au (∥ b)", "relative_intensity": 27, "raman_active": false, "kinetic_energy": "F 81%"}, {"frequency_cm-1": 317, "symmetry": "Bg", "relative_intensity": null, "raman_active": true, "kinetic_energy": "F 84%"}, {"frequency_cm-1": 318, "symmetry": "Au (∥ b)", "relative_intensity": 0, "raman_active": false, "kinetic_energy": "F 84%"}, {"frequency_cm-1": 318, "symmetry": "Bu (⊥ b)", "relative_intensity": 67, "raman_active": false, "kinetic_energy": "F 72%, Ga 19%"}, {"frequency_cm-1": 321, "symmetry": "Ag", "relative_intensity": null, "raman_active": true, "kinetic_energy": "F 86%"}, {"frequency_cm-1": 321, "symmetry": "Bg", "relative_intensity": null, "raman_active": true, "kinetic_energy": "F 89%"}, {"frequency_cm-1": 325, "symmetry": "Ag", "relative_intensity": null, "raman_active": true, "kinetic_energy": "F 78%, Ga 20%"}, {"frequency_cm-1": 339, "symmetry": "Bg", "relative_intensity": null, "raman_active": true, "kinetic_energy": "F 90%"}, {"frequency_cm-1": 339, "symmetry": "Bu (⊥ b)", "relative_intensity": 29, "raman_active": false, "kinetic_energy": "F 69%, Mn 23%"}, {"frequency_cm-1": 345, "symmetry": "Au (∥ b)", "relative_intensity": 0, "raman_active": false, "kinetic_energy": "F 86%"}, {"frequency_cm-1": 349, "symmetry": "Ag", "relative_intensity": null, "raman_active": true, "kinetic_energy": "F 94%"}, {"frequency_cm-1": 353, "symmetry": "Au (∥ b)", "relative_intensity": 5, "raman_active": false, "kinetic_energy": "F 89%"}, {"frequency_cm-1": 356, "symmetry": "Bu (⊥ b)", "relative_intensity": 39, "raman_active": false, "kinetic_energy": "F 75%, Mn 20%"}, {"frequency_cm-1": 363, "symmetry": "Bg", "relative_intensity": null, "raman_active": true, "kinetic_energy": "F 98%", "motion": "stretches Ga–F"}, {"frequency_cm-1": 365, "symmetry": "Ag", "relative_intensity": null, "raman_active": true, "kinetic_energy": "F 97%", "motion": "stretches Ga–F"}, {"frequency_cm-1": 373, "symmetry": "Bu (⊥ b)", "relative_intensity": 29, "raman_active": false, "kinetic_energy": "F 93%", "motion": "stretches Ga–F"}, {"frequency_cm-1": 379, "symmetry": "Ag", "relative_intensity": null, "raman_active": true, "kinetic_energy": "F 97%"}, {"frequency_cm-1": 385, "symmetry": "Au (∥ b)", "relative_intensity": 3, "raman_active": false, "kinetic_energy": "F 83%"}, {"frequency_cm-1": 400, "symmetry": "Bu (⊥ b)", "relative_intensity": 58, "raman_active": false, "kinetic_energy": "F 79%, Mn 19%"}, {"frequency_cm-1": 401, "symmetry": "Au (∥ b)", "relative_intensity": 3, "raman_active": false, "kinetic_energy": "F 98%", "motion": "stretches Ga–F"}, {"frequency_cm-1": 407, "symmetry": "Ag", "relative_intensity": null, "raman_active": true, "kinetic_energy": "F 96%", "motion": "stretches Ga–F"}, {"frequency_cm-1": 414, "symmetry": "Bg", "relative_intensity": null, "raman_active": true, "kinetic_energy": "F 85%"}, {"frequency_cm-1": 419, "symmetry": "Au (∥ b)", "relative_intensity": 8, "raman_active": false, "kinetic_energy": "F 84%"}, {"frequency_cm-1": 425, "symmetry": "Bu (⊥ b)", "relative_intensity": 5, "raman_active": false, "kinetic_energy": "F 92%", "motion": "stretches Ga–F"}, {"frequency_cm-1": 427, "symmetry": "Bg", "relative_intensity": null, "raman_active": true, "kinetic_energy": "F 92%", "motion": "stretches Ga–F"}, {"frequency_cm-1": 469, "symmetry": "Bu (⊥ b)", "relative_intensity": 25, "raman_active": false, "kinetic_energy": "F 83%, Ga 17%", "motion": "stretches Ga–F"}, {"frequency_cm-1": 469, "symmetry": "Bg", "relative_intensity": null, "raman_active": true, "kinetic_energy": "F 83%, Ga 17%", "motion": "stretches Ga–F"}, {"frequency_cm-1": 472, "symmetry": "Ag", "relative_intensity": null, "raman_active": true, "kinetic_energy": "F 82%, Ga 18%", "motion": "stretches Ga–F"}, {"frequency_cm-1": 472, "symmetry": "Au (∥ b)", "relative_intensity": 69, "raman_active": false, "kinetic_energy": "F 83%, Ga 17%", "motion": "stretches Ga–F"}, {"frequency_cm-1": 497, "symmetry": "Bu (⊥ b)", "relative_intensity": 83, "raman_active": false, "kinetic_energy": "F 82%, Ga 17%", "motion": "stretches Ga–F"}, {"frequency_cm-1": 511, "symmetry": "Au (∥ b)", "relative_intensity": 15, "raman_active": false, "kinetic_energy": "F 76%, Ga 24%", "motion": "stretches Ga–F"}, {"frequency_cm-1": 512, "symmetry": "Ag", "relative_intensity": null, "raman_active": true, "kinetic_energy": "F 75%, Ga 25%", "motion": "stretches Ga–F"}, {"frequency_cm-1": 512, "symmetry": "Bg", "relative_intensity": null, "raman_active": true, "kinetic_energy": "F 75%, Ga 25%", "motion": "stretches Ga–F"}, {"frequency_cm-1": 516, "symmetry": "Bu (⊥ b)", "relative_intensity": 100, "raman_active": false, "kinetic_energy": "F 77%, Ga 23%", "motion": "stretches Ga–F"}, {"frequency_cm-1": 533, "symmetry": "Ag", "relative_intensity": null, "raman_active": true, "kinetic_energy": "F 80%, Ga 19%", "motion": "stretches Ga–F"}, {"frequency_cm-1": 541, "symmetry": "Bg", "relative_intensity": null, "raman_active": true, "kinetic_energy": "F 83%", "motion": "stretches Ga–F"}, {"frequency_cm-1": 543, "symmetry": "Au (∥ b)", "relative_intensity": 1, "raman_active": false, "kinetic_energy": "F 83%", "motion": "stretches Ga–F"}, {"frequency_cm-1": 545, "symmetry": "Ag", "relative_intensity": null, "raman_active": true, "kinetic_energy": "F 98%", "motion": "stretches Ga–F"}, {"frequency_cm-1": 546, "symmetry": "Bu (⊥ b)", "relative_intensity": 5, "raman_active": false, "kinetic_energy": "F 98%", "motion": "stretches Ga–F"}, {"frequency_cm-1": 547, "symmetry": "Au (∥ b)", "relative_intensity": 13, "raman_active": false, "kinetic_energy": "F 88%", "motion": "stretches Ga–F"}, {"frequency_cm-1": 549, "symmetry": "Bg", "relative_intensity": null, "raman_active": true, "kinetic_energy": "F 91%", "motion": "stretches Ga–F"}]}, "structure": {"cell": {"a": 13.787, "b": 5.285, "c": 14.646, "beta": 91.2}, "sites": [["Ba", "8f", 0.1901, 0.4554, 0.1212], ["Mn", "4a", 0, 0, 0], ["Mn", "4e", 0, 0.9547, 0.25], ["Ga", "8f", 0.1192, 0.4955, 0.8744], ["F", "8f", 0.0059, 0.3892, 0.6586], ["F", "8f", 0.0572, 0.0847, 0.1286], ["F", "8f", 0.0815, 0.3312, 0.4807], ["F", "8f", 0.1201, 0.2209, 0.2976], ["F", "8f", 0.1291, 0.1989, 0.9527], ["F", "8f", 0.1643, 0.2855, 0.7777], ["F", "8f", 0.2483, 0.443, 0.4114]], "relaxed_in": "r²SCAN+U (U = 1.7 eV on Mn)", "starting_structure": "a measured one from the Crystallography Open Database"}, "ground_state": {"method": "r²SCAN+U", "program": "dft", "energy_above_hull_meV_per_atom": 0, "magnetic_order": "ferrimagnetic"}, "notes_on_the_results": {"notes": ["The second strongest line, at 497 cm⁻¹, is 83% as strong as the strongest, so a small error could make them change places.", "The Born charges, as means over directions and each element's atoms, are 2.68 for Ba, 2.41 for Mn, 2.99 for Ga and −1.15 for F. A line's dipole needn't follow from the mean Born charges, since their principal values run from −1.57 to −0.71 for F.", "The remaining notes are on the crystal's structure and ground state.", "Its opposed Mn moments are equal, as in an antiferromagnet, and it counts as ferrimagnetic only because no symmetry relates their sites."]}, "run_times": {"this_property": ["r²SCAN+U finite-difference Γ-point phonons with their ground state (40 atoms, 24 k-points, spin-polarised): 42 s on one H100 GPU.", "r²SCAN+U single point with Berry-phase polarisation, 43 runs (40 atoms, 50 k-points, spin-polarised): 68 s to 7.1 min each on 4 vCPUs, summing to 3.0 h.", "r²SCAN+U single point with Berry-phase polarisation, 12 runs (40 atoms, 50 k-points, spin-polarised): 39 s to 2.3 min each on 16 vCPUs, summing to 13 min.", "r²SCAN+U single point with Berry-phase polarisation, 6 runs (40 atoms, 50 k-points, spin-polarised): 5 s each on one H100 GPU, summing to 29 s.", "HSE06 single point (40 atoms, 9 k-points, spin-polarised): 87 s on 16 vCPUs (AMD EPYC).", "HSE06 DFPT permittivity and Born charges with their ground state (40 atoms, 9 k-points, further k-points of its own for the field's response, spin-polarised): 7.2 min on 32 vCPUs (AMD EPYC).", "Together these used 20 vCPU-hours and 72 s of an H100."]}}